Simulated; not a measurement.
{"formula": "Ga2S3", "space_group": "Cc", "property": "point defect", "of": {"defect": "Mg on Ga's site", "site": ["Ga", "4a", 0, 0.0663, 0]}, "method": {"name": "DD-RSH-CAM supercell at one k-point, with the atoms held where r²SCAN left them after a search in PBEsol, and corrected for its size", "program": "VASP 6.6.1, with our DFT code for the band gap and the permittivities, and pydefect 0.10.1 for the correction", "known_error": "Four deep acceptors' levels were 0.4 to 1.2 eV deeper than measured."}, "notes": ["Charges from +1 to −1 were calculated, in a supercell of 50 atoms whose images lie 9.7 Å apart. There, at one mean-value k-point, away from Γ, VASP relaxed nine defect structures with PBEsol, and then, with r²SCAN, the best at each charge that the defect held. A relaxation stops, often at its first step in the second functional, once it is predicted to gain under 4 meV more in the first or 8 meV in the second, and that gain is counted. One that runs out of steps may have up to 50 meV left. The size correction (after Kumagai and Oba) uses a static permittivity of 7.8 to 11.7 by axis. Of two sites it is on the one that is lowest at a charge of −1, by 0.02 eV in PBEsol. Its other charges were started only there, and on another site its levels may differ.", "Only the nearest neighbours are listed, so longer bonds may be left out.", "The remaining notes are on the crystal's structure and ground state.", "The gap in r²SCAN is typically 20 to 30% too narrow, by our tests."], "values": {"host_band_gap_eV": 3.52, "stable_charges": [0, -1], "further_charges_may_be_stable": true, "transition_levels": [{"charges": "0/-1", "above_valence_band_eV": 0.96, "below_conduction_band_eV": 2.56}]}, "structure": {"cell": {"a": 11.254, "b": 6.459, "c": 7.059, "beta": 121.07}, "sites": [["Ga", "4a", 0, 0.0663, 0], ["Ga", "4a", 0.159, 0.4024, 0.4902], ["S", "4a", 0.0304, 0.4128, 0.1076], ["S", "4a", 0.202, 0.0894, 0.6343], ["S", "4a", 0.3631, 0.4129, 0.117]], "relaxed_in": "r²SCAN", "starting_structure": "a measured one from the Crystallography Open Database"}, "ground_state": {"method": "r²SCAN", "program": "our DFT code", "energy_above_hull_meV_per_atom": 0, "magnetic_order": "none"}, "notes_on_the_results": {"notes": ["VASP then ran DD-RSH-CAM on three of the defect's structures and on the perfect cell, with the atoms held. Those are the states that were stable in r²SCAN or might become so, and the hybrid hasn't tested any other charge. The valence-band top is the perfect cell's highest level, moved by r²SCAN's step from its k-point to the true top, and the gap of 3.5 eV is DD-RSH-CAM's by our DFT code. DD-RSH-CAM's share of exact exchange falls from 100% at short range to 18% at long range, which is the inverse of the crystal's electronic permittivity, and is half way between at 0.4 Å.", "As the Fermi level rises through the gap, the defect's charge goes from 0 to −1. (0/−1) lies 0.96 eV above the valence-band top and 2.56 eV below the conduction-band bottom. No positive state was found to be stable in the gap (but no starting structure put a second hole into the first one's distortion).", "Counting from the valence-band top, the study from r²SCAN's energies, in HSE06's gap of 2.9 eV, has (0/−1) at 0.86 eV. That puts (0/−1) 2.08 eV below HSE06's conduction-band bottom. That study's energy at a charge of 0 isn't plain r²SCAN's, whose self-interaction tends to spread a carrier. The trapped hole's energy is taken from its orbital, as calculated in the same structure without that carrier.", "At a charge of −1, it has 4 S at 2.33 to 2.46 Å, where Ga had 4 S at 2.20 to 2.33 Å. At a charge of 0, with one unpaired electron and 69% of the atoms' spin on one S, it has 4 S at 2.42 to 2.45 Å, where Ga had 4 S at 2.20 to 2.33 Å.", "With self-interaction taken out, the study in r²SCAN traps a hole 0.86 eV from the valence-band top, at a charge of 0. Methods can differ by half an eV or more on such a carrier, even on one structure."]}, "run_times": {"this_property": ["Our DFT code, r²SCAN DFPT permittivity and Born charges with their ground state (10 atoms, 72 k-points, further k-points of its own for the field's response): 23 s on 16 vCPUs (AMD EPYC).", "Our DFT code, RPA@r²SCAN dielectric matrix at one q-point with its ground state (10 atoms, 4 k-points, 917 empty bands, 150 eV screening cutoff): 17 s on 16 vCPUs (AMD EPYC).", "Our DFT code, DD-RSH-CAM single point (10 atoms, 48 k-points): 87 s on 16 vCPUs (Intel Xeon).", "Our DFT code, DD-RSH-CAM's screened stand-in single point with band energies (10 atoms, 48 k-points, bands at 3 k-points): 78 s on 16 vCPUs (AMD EPYC).", "Our DFT code, r²SCAN single point (10 atoms, 48 k-points): 10 s on 4 vCPUs (AMD EPYC).", "Our DFT code, HSE06 single point with band energies (10 atoms, 48 k-points, bands at 3 k-points): 65 s on 16 vCPUs (AMD EPYC).", "Our DFT code, r²SCAN single point with band energies (10 atoms, 100 k-points, bands at 4 k-points): 10 s on 4 vCPUs (AMD EPYC).", "Our DFT code, r²SCAN DFPT Γ-point phonons, permittivity and Born charges with their ground state (10 atoms, 72 k-points, further k-points of its own for the field's response): 42 s on 16 vCPUs (AMD EPYC).", "pydefect, finite-size charge corrections, 18 runs: 2 to 3 s each on 4 vCPUs, summing to 46 s.", "Its runs, timed or not, include those on the perfect crystal, and the semilocal search for the defect's structures."]}}